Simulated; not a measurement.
{"formula": "C12H8O4N2", "space_group": "P-1", "property": "Bader charges", "method": {"name": "r²SCAN+rVV10, with Bader's analysis of the density", "program": "our DFT code", "known_error": "In our tests on over 100 crystals, our DFT code's and VASP's mean charges of an element differed by 0.01 e in the median, and by about 0.3 e at most, in perchlorates, where our DFT code's match a calculation with all the electrons."}, "notes": ["Sites are numbered by element in the order of the structure's list, and are given only where an element's atoms differ by 0.05 e or more.", "A Bader charge is not an oxidation state: in a salt it's usually smaller, and in an alloy it also counts how the atoms share the space.", "Our own script averages the atoms' charges, and gives any maximum of the density on a bond between two like atoms of a non-metal or metalloid to those atoms.", "The remaining notes are on the crystal's structure and ground state.", "In a crystal of molecules, the gap in r²SCAN+rVV10 was typically 35 to 45% narrower than by G₀W₀ in our tests."], "structure": {"cell": {"a": 3.58, "b": 6.266, "c": 10.703, "alpha": 100.03, "beta": 94.16, "gamma": 91.64}, "sites": [["C", "2i", -0.0045, 0.4389, 0.3212], ["C", "2i", 0.0543, 0.4511, 0.5563], ["C", "2i", 0.102, 0.4616, 0.7813], ["C", "2i", 0.2502, 0.2563, 0.7585], ["C", "2i", 0.2952, 0.1597, 0.6328], ["C", "2i", 0.3565, 0.1461, 0.8656], ["H", "2i", 0.0655, 0.5396, 0.8781], ["H", "2i", 0.1123, 0.2802, 0.309], ["H", "2i", 0.4135, 0.0009, 0.6117], ["H", "2i", 0.4057, 0.1032, 0.0871], ["O", "2i", 0.2857, 0.2202, 0.9757], ["O", "2i", 0.4703, 0.035, 0.1654], ["N", "2i", 0.1998, 0.254, 0.5341]], "relaxed_in": "r²SCAN+rVV10", "starting_structure": "a measured one from the Crystallography Open Database"}, "values": {"mean_charges_e": {"C": 0.46, "H": 0.25, "O": -1.24, "N": -1.28}, "charges_of_unlike_sites_e": {"C1": 0.0, "C2": 0.55, "C3": -0.03, "C4": -0.02, "C5": 0.6, "C6": 1.65, "H1": 0.12, "H2": 0.12, "H3": 0.12, "H4": 0.66}, "mean_basin_volumes_Å3": {"C": 8.7, "H": 4.5, "O": 16.6, "N": 14.6}}, "ground_state": {"method": "r²SCAN+rVV10", "program": "our DFT code", "energy_above_hull_meV_per_atom": 211, "magnetic_order": "none"}, "notes_on_the_results": {"notes": ["The remaining notes are on the crystal's structure and ground state.", "Its volume ends 7% smaller than in the measured structure from which it began. The calculation leaves out thermal and zero-point expansion."]}, "run_times": {"this_property": ["Our DFT code, r²SCAN+rVV10 single point with Bader charges (26 atoms, 162 k-points): 14 s on 16 vCPUs (AMD EPYC)."]}}